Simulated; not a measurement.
{"formula": "PbS", "space_group": "Fm-3m", "property": "phonon-limited carrier mobility", "of": {"carriers": "holes"}, "method": {"name": "An attempt at the iterated Boltzmann equation with all phonons and electron–phonon matrix elements in PBEsol at the structure given, dipoles and quadrupoles included, on bands that our own script fitted to HSE06's, with spin–orbit coupling in the bands but not in the permittivities", "program": "ABINIT 10.8.3, and our DFT code for HSE06's bands"}, "notes": ["Spin–orbit coupling, which the permittivities lack, can bring the bands' edges up to about 1 eV closer with so heavy an element, so the electronic permittivity may be too low.", "The remaining notes are on the crystal's structure and ground state.", "The ground state's two gaps alone don't show whether spin–orbit coupling has inverted the bands.", "Without spin–orbit coupling, the gap in r²SCAN+rVV10 of a compound of Pb, Bi or Po can be far wider than the real one, as it is in PbTe and Bi₂Te₃.", "With spin–orbit coupling a gap in r²SCAN+rVV10 is usually too narrow, unless the bands are inverted, so it needn't be nearer the real one than the gap without."], "caution": "Some of these results are doubtful; see the notes after them.", "structure": {"cell": {"a": 5.941}, "sites": [["Pb", "4a", 0, 0, 0], ["S", "4b", 0.5, 0.5, 0.5]], "relaxed_in": "r²SCAN+rVV10", "starting_structure": "a measured one from the Crystallography Open Database"}, "values": {"drift_mobility_300K_cm2_per_V_s": null}, "measured": ["The measured hole mass is 0.075 ± 0.01 mₑ, the transverse mass, at 4 K (quoted by Egerton, thesis, 1968).", "The measured static permittivity is 175, from measured optical phonon frequencies (quoted by Egerton, thesis, 1968).", "The measured electronic permittivity is 17.2 (quoted by Zhang et al., Physical Review B, 2009).", "The measured hole mobility is 610 cm²/(V s), at 295 K, by the Hall effect, on a single crystal (quoted by Egerton, thesis, 1968).", "A static permittivity can change greatly with temperature where a phonon is soft.", "Defects scatter too, so a real sample's value tends to lie below a perfect crystal's."], "ground_state": {"method": "r²SCAN+rVV10", "program": "our DFT code", "energy_above_hull_meV_per_atom": 0, "magnetic_order": "none"}, "notes_on_the_results": {"notes": ["No value is given, since with spin–orbit coupling, PBEsol leaves only 0.20 eV between the valence and conduction states at the band edge, and may even have them in the wrong order. The valleys that are named are PBEsol's, so their places and number may be wrong, above all if it inverts the bands.", "The run's numbers follow all the same, and may be far off. Its mobility at 300 K came out at 1,100 cm²/(V s).", "The holes lie in four valleys at L.", "Averaged over the holes at 300 K, their conductivity mass is 0.12 mₑ and their density-of-states mass, for all the valleys together, 0.28 mₑ. The mobility and that conductivity mass imply that they lose their momentum every 71 fs.", "With PBEsol's gap widened by 0.08 eV, and without spin–orbit coupling, the electronic permittivity is 16.1 and the static one 176.7. The difference between their inverses, 0.057, and the polar phonons' energy set how strongly those of long wavelength scatter. The highest phonon has 28 meV. At shorter wavelengths the scattering keeps more of PBEsol's own screening.", "With a third as many wavevectors for the carriers, the mobility is 44% higher, so the value isn't converged."], "on_the_method": {"known_error": "It leaves out defects, dopants, polarons and two-phonon scattering, and our tests, in which ten mobilities came out 0.7 to 3.2 times those measured, had no run that failed a check, as this one did."}}, "run_times": {"this_property": ["ABINIT, PBEsol search for band valleys with its ground state (2 atoms, bands with spin–orbit coupling): 95 s on 32 vCPUs (AMD EPYC).", "ABINIT, PBEsol DFPT electron–phonon coupling with its ground state and iterative Boltzmann mobilities (2 atoms, 4×4×4 q-mesh, k-meshes up to 92×92×92 near the band edge, bands with spin–orbit coupling): 15 min on 32 vCPUs (AMD EPYC)."]}}